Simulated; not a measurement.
{"formula": "Y3AlSe2", "space_group": "Immm", "property": "electric field gradients and quadrupole couplings", "method": {"name": "r²SCAN+rVV10", "program": "dft", "known_error": "In our tests on 74 crystals, 83 quadrupole couplings of various elements lay typically 10% from the measured ones, and within 25% four times in five, though small ones can be far off."}, "notes": ["The gradients are for atoms at rest. Vzz is the tensor's principal value of largest size. A coupling is the size of eQVzz/h, for the isotope's tabulated quadrupole moment Q (Stone, IAEA, INDC(NDS)-0833, 2021). A site's number counts its element's sites in the structure's order."], "caution": "Some of these results are doubtful; see the notes after them.", "structure": {"cell": {"a": 3.971, "b": 5.851, "c": 12.83}, "sites": [["Y", "2a", 0, 0, 0], ["Y", "4i", 0, 0, 0.3301], ["Al", "2d", 0.5, 0, 0.5], ["Se", "4j", 0.5, 0, 0.1673]], "relaxed_in": "r²SCAN+rVV10", "starting_structure": "a calculated one from the Alexandria database"}, "values": {"sites": {"Y1": {"Vzz_1e21_V_per_m2": -6.12, "asymmetry": 0.34}, "Y2": {"Vzz_1e21_V_per_m2": 4.16, "asymmetry": 0.19}, "Al": {"Vzz_1e21_V_per_m2": 2.67, "asymmetry": 0.4, "Vzz_axis": "along a", "isotope": "27Al", "quadrupole_coupling_size_MHz": 9.45, "highest_NQR_line_MHz": 2.75}, "Se": {"Vzz_1e21_V_per_m2": -0.56, "asymmetry": 0.4}}}, "ground_state": {"method": "r²SCAN+rVV10", "program": "dft", "energy_above_hull_meV_per_atom": 45, "magnetic_order": "none"}, "notes_on_the_results": {"notes": ["By Löwdin's projections, Al's p orbital along the axis of Vzz holds 0.76 electrons, and the two across it 0.93 each on average. These counts move charge from anions to cations, so they compare only between sites with like neighbours, and to about 0.03 electron. In our tests an imbalance of under 0.2 electron followed the gradient poorly.", "At Y1, Y2 and Se, a coarser mesh of k-points may change the gradient by up to a quarter, or by 0.04 × 10²¹ V/m² where it is small."]}, "run_times": {"this_property": ["r²SCAN+rVV10 single point with electric field gradients, 2 runs (6 atoms): 11 s (1,296 k-points) and 15 s (3,000 k-points) on 16 vCPUs (AMD EPYC).", "r²SCAN+rVV10 single point (6 atoms, 648 k-points): 22 s on 4 vCPUs (AMD EPYC).", "Together these used 8.4 vCPU-minutes."]}}